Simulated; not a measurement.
{"formula": "TlNdP2S7", "space_group": "P2_1/c", "property": "band gap", "method": {"name": "HSE06, without phonons or spin–orbit coupling, but for the values that name the coupling", "program": "our DFT code", "known_error": "In our tests on six semiconductors with 4f electrons in the core, HSE06's gap was narrower than the measured one, mostly an edge of absorption, by 0.35 eV on average and by up to 0.6."}, "notes": ["HSE06's band edges were sought on its k-mesh, at points where the ground state's bands lie at or near their edges, and where its own levels pointed to a narrower gap. So a place that symmetry doesn't fix is usually taken from those bands, and is only rough.", "Real 4f levels can lie within the gap, and absorb light below it.", "Coordinates of k are in the reciprocal axes of the conventional cell.", "The remaining notes are on the crystal's structure and ground state.", "Nd is calculated as trivalent, with its 4f electrons held in the core, so their moment and levels are left out. Its PAW file is pslibrary's, regenerated with an added f projector that was set by agreement with VASP.", "The ground state's values with spin–orbit coupling are our DFT code's without it, plus the changes that VASP finds in r²SCAN, since our DFT code can't add it with our PAW files that hold 4f electrons in the core."], "structure": {"cell": {"a": 9.633, "b": 12.268, "c": 9.019, "beta": 90.37}, "sites": [["Tl", "4e", 0.1056, 0.1898, 0.1262], ["Nd", "4e", 0.3551, 0.643, 0.6075], ["P", "4e", 0.2213, 0.5991, 0.9768], ["P", "4e", 0.3124, 0.0384, 0.8003], ["S", "4e", 0.1228, 0.7048, 0.1115], ["S", "4e", 0.1249, 0.5544, 0.789], ["S", "4e", 0.1597, 0.523, 0.4278], ["S", "4e", 0.2476, 0.0569, 0.5764], ["S", "4e", 0.3503, 0.1959, 0.8547], ["S", "4e", 0.4093, 0.6652, 0.9285], ["S", "4e", 0.4819, 0.5596, 0.3181]], "relaxed_in": "r²SCAN+rVV10", "starting_structure": "a calculated one from the Materials Project"}, "values": {"band_gap_eV": 3.35, "gap_type": "indirect, but nearly direct", "valence_top_at": "near k = (0.09, 0, 0.13)", "conduction_bottom_at": "Γ", "least_direct_gap_eV": 3.36, "least_direct_gap_at": "Γ", "band_gap_with_spin_orbit_eV": 3.32, "least_direct_gap_with_spin_orbit_eV": 3.33}, "ground_state": {"method": "r²SCAN+rVV10", "program": "our DFT code", "energy_above_hull_meV_per_atom": 0, "band_gap_eV": 2.71, "band_gap_with_spin_orbit_eV": 2.68, "magnetic_order_without_4f_moments": "none"}, "notes_on_the_results": {"notes": ["At their nearest, the two edges' k-points lie 0.11 Å⁻¹ apart.", "The gap with spin–orbit coupling is HSE06's, less the 0.03 eV that the coupling takes from the gap in VASP's r²SCAN on this structure. That is only an estimate. The least direct gap with it is estimated in the same way. The coupling can't be added in our DFT code, since our PAW files with 4f electrons in the core are only scalar-relativistic."]}, "run_times": {"this_property": ["Our DFT code, HSE06 single point with band energies (44 atoms, 6 k-points, bands at 7 k-points): 6.5 min on 32 vCPUs (AMD EPYC)."]}}